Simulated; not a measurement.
{"formula": "Y2Pd4Zn5", "space_group": "Fmmm", "property": "relaxed structure and formation energy", "method": {"name": "r²SCAN", "program": "dft", "known_error": "On alloys and other crystals with few anions or none in our tests, it missed measured formation enthalpies by 0.05 eV per atom and volumes by 1.5% on average. Its competing phases and elements may have used any of our builds. Put on one zero, their energies agreed within 0.13 meV per atom in nine of ten, but about one magnetic run in fifty ended in another state."}, "notes": ["A learned potential took the relaxation's first steps, and DFT finished it. No distortion of lower symmetry was looked for, except any that an order of spins or orbitals brings, so the crystal may be unstable against one.", "The hull is built from a list of measured and predicted phases of these elements, in the same method. Most of those were relaxed by a learned potential and then loosely by DFT, which in a few left the potential's cell as it was.", "In our tests the cohesive energies of 22 transition metals missed by 0.4 eV per atom on average, and a compound carries its elements' errors in proportion.", "The states at the Fermi level are averaged over about 0.1 eV.", "A label such as Zn1 counts that element's sites, in the structure's order.", "The formation energy is relative to hcp Y (ferromagnetic in r²SCAN, unlike the real metal; the moments lower that metal by about 40 meV per Y atom), fcc Pd (ferromagnetic in r²SCAN, unlike the real metal; the moments lower that metal by about 10 meV per Pd atom) and hcp Zn.", "Our list of phases has no other structure of this formula, so none was compared."], "values": {"formation_energy_eV_per_atom": -0.642, "energy_above_hull_meV_per_atom": 54, "cohesive_energy_eV_per_atom": 3.55, "band_gap_eV": 0.0, "states_at_fermi_level_per_eV_per_atom": 0.48, "unenhanced_sommerfeld_coefficient_mJ_per_K2_per_mol_of_atoms": 1.13, "density_g_per_cm3": 7.89, "volume_Å3_per_atom": 17.8, "magnetic_order": "none", "dimensions_of_bonding": 3, "is_polar": false, "nearest_neighbours_Å": {"Pd–Zn": 2.55, "Zn–Zn": 2.61, "Y–Pd": 3.01}, "neighbours": {"Y": "6 Pd (4 at 3.01 and 2 at 3.06 Å) and 10 Zn (4 at 3.15 and 6 at 3.54 Å)", "Pd": "5 Zn (2 at 2.55, 1 at 2.57 and 2 at 2.61 Å), 3 Pd (1 at 2.92 and 2 at 3.06 Å) and 3 Y (2 at 3.01 and 1 at 3.06 Å)", "Zn1": "4 Pd at 2.57 Å, 4 Zn at 2.61 Å and 4 Y at 3.54 Å", "Zn2": "4 Zn at 2.61 Å, 4 Pd at 2.61 Å and 4 Y at 3.54 Å", "Zn3": "4 Pd at 2.55 Å, 2 Zn at 2.61 Å and 4 Y at 3.15 Å"}, "lowest_mixture_of_other_formulas": [{"formula": "YPd2Zn3", "space_group": "P6/mmm", "share_of_atoms": 0.818, "formation_energy_eV_per_atom": -0.668, "structure_is_by_analogy": true}, {"formula": "YPd2Zn", "space_group": "P6_3/mmc", "share_of_atoms": 0.182, "formation_energy_eV_per_atom": -0.82, "structure_is_by_analogy": true}], "energy_above_that_mixture_meV_per_atom": 54}, "structure": {"cell": {"a": 5.225, "b": 9.024, "c": 16.61}, "sites": [["Y", "8i", 0, 0, 0.3562], ["Pd", "16m", 0, 0.162, 0.1274], ["Zn", "4a", 0, 0, 0], ["Zn", "8e", 0.25, 0.25, 0], ["Zn", "8f", 0.25, 0.25, 0.25]], "relaxed_in": "r²SCAN", "before_relaxation": {"source": "a calculated one from the Alexandria database", "space_group": "Fmmm", "cell": {"a": 5.287, "b": 9.07, "c": 16.819}, "sites": [["Y", "8i", 0, 0, 0.3597], ["Pd", "16m", 0, 0.1624, 0.1276], ["Zn", "4a", 0, 0, 0], ["Zn", "8e", 0.25, 0.25, 0], ["Zn", "8f", 0.25, 0.25, 0.25]]}}, "notes_on_the_results": {"notes": ["No lower state came from starting with parallel or opposed spins. The first, coarse run had moments, which died in the relaxation."]}, "run_times": {"relaxation_and_ground_state": ["The learned potential PET-MAD, first guess at the structure, which DFT may not use (11 atoms): 18 s on 4 vCPUs (AMD EPYC).", "r²SCAN single point, 8 runs (11 atoms): from 20 s (192 k-points, light settings) to 59 s (189 k-points, spin-polarised, light settings) on 4 vCPUs (Intel Xeon), summing to 4.3 min.", "r²SCAN single point, 4 runs (22 atoms, 96 k-points, spin-polarised, light settings): 10 to 15 s each on 16 vCPUs (AMD EPYC), summing to 51 s.", "r²SCAN relaxation, 3 runs (11 atoms): from 13 s (448 k-points, 5 steps) to 34 s (245 k-points, spin-polarised, 6 steps) on 16 vCPUs, summing to 62 s.", "r²SCAN single point with band energies (11 atoms, 256 k-points, bands at 188 k-points): 14 s on 16 vCPUs (Intel Xeon).", "Together these used 52 vCPU-minutes."]}}